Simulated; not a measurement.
{"what": "The passage of one Al atom through monolayer 1H-MoTe₂ with one Mo vacancy.", "series": ["Metals through monolayer 1H-MoTe₂ with one Mo vacancy (the metal changes)", "Al through openings in monolayer 1H-MoTe₂ (the opening changes)", "Al through sheets with one metal vacancy (the sheet changes)"], "method": "Plane-wave PAW DFT in our DFT code, with a smooth cutoff about 450 eV, Gaussian smearing of 0.01 eV, a dipole correction and a search for lower electronic states at each minimum and top. Structures, and every value that names no other method, are from r²SCAN+rVV10 on Γ alone, at its own lattice constant. The values of HSE06+rVV10, rev-vdW-DF2, RPBE are single points at those structures, and not their own minima or saddles. HSE06's rVV10 has our DFT code's own fitted damping. RPBE has no dispersion. Each value under energies includes the change that r²SCAN+rVV10 gave on a Γ-centred 3×3 k-mesh. The periodic cell is neutral, with one guest, and the sheet free-standing, with no substrate, metal film or field. Energies are static, with no zero-point or thermal terms, and with collinear spin and no spin–orbit coupling.", "search": "The learned potential PET-MAD-S 1.6 proposed the structures: it dropped the atom on up to ten spots of each face (or of one, where they're alike) and put it at 16 random places in the sheet, all within 2.6 Å of the defect's middle. The minima and tops given here were then relaxed in r²SCAN+rVV10, with every atom free and the cell fixed, the tops by a climbing elastic band. The atom was also dropped into the widest channel in r²SCAN+rVV10 itself. The path is the lowest over all those hops, which may be joined through copies by symmetry. Hops that looked far lower than the highest weren't climbed. No path was tried on which the atom stays behind in place of one of the sheet's, so a lower route may exist. The landings and the path were chosen on the coarser k-mesh. In choosing the deepest minimum, one more within 0.15 eV of the lowest was also compared on the finer one.", "lab_check": "The barriers are unchecked, as we found no measured one for a metal's passage through a known opening. Against related measurements, mostly on supported sheets or bulk crystals, r²SCAN+rVV10 missed two of our marks. Taking a top under the free atom's energy plus 0.3 eV as passable, it gave 4 of 5 reported outcomes (3 of them inferred with DFT's help), but not the only one that was blocked, Au at bilayer silica. For K on graphene it gave a binding 46% (0.46 eV) stronger, and a height just over 7% lower, than those on graphite, against marks of 25% and 7%. It met our marks on 6 bond lengths in graphene's holes (1.2% off on average; 4 are EXAFS fits of N-doped carbon powders) and on adatoms' sites and magnetism (5 of 6 right, but not Co's site).", "known_errors": "The search can miss a lower path or minimum. A second one, with other random starts and twice the effort, moved 5 of 58 random cases' barriers by over 0.1 eV: one down by 0.4 eV (53%), and four up by 8 to 14%. Another learned potential led DFT to a barrier over 0.1 eV lower in 2 of 27 (by 4 to 5%), and to such a deeper minimum in 1 of 28 (by 7% of its binding). Cells about twice as large moved 10 barriers by 0.05 eV on average (1.5% of their mean, but 45% of the smallest), and their binding energies by up to 7%, though the cases that depend most on the k-mesh weren't among them. In 4 cases VASP, on the same structures, differed by up to 0.02 eV in the barrier (at most 8%) and up to 0.13 eV in the binding energy (29% of that one).", "definitions": "A minimum counts if the guest has pulled none of the sheet's atoms from its place and lies within 3.4 Å of the defect's axis, or else only where no other was found. A landing is the lowest such one that an atom dropped from that side relaxed into, which can lie within the sheet, or at which the proposed paths stopped at over 2.3 Å from the middle on that side, if the way from there has the same top. A barrier is the path's top over that landing, so it leaves out the energy to get away again afterwards. The binding energy is the free atom's and the empty sheet's, less that of the deepest minimum that counts, which needn't lie on the path. A height is over the sheet's middle plane, as that lies about the atom. The solid metal is fcc Al.", "empty_sheet": {"cell": "Te42Mo20", "unstrained_lattice_constant_A": 3.54, "faces_are_alike": true, "widest_straight_channel_radius_to_the_nuclei_A": 2.06, "cell_moment_muB": {"r²SCAN+rVV10": 4.0, "HSE06+rVV10": 4.0, "rev-vdW-DF2": 4.0, "RPBE": 4.0}, "highest_filled_and_lowest_empty_level_from_the_upper_vacuum_eV": {"r²SCAN+rVV10": [-4.87, -4.43], "HSE06+rVV10": [-5.09, -4.28]}, "about": "This is the lowest form that was found from starts near the plain cut. One whose atoms have hopped to other sites could be lower.", "largest_move_as_the_opening_relaxed_A": 0.32}, "free_atom_moment_muB": {"r²SCAN+rVV10": 1.0, "HSE06+rVV10": 1.0, "rev-vdW-DF2": 1.0, "RPBE": 1.0}, "outcome": "From above the atom relaxes as far as it does from below, so no barrier was found on the way in. What holds it back is the depth of its minimum. Another drop stopped further out, at a height of 3.7 Å and 3.3 eV higher in r²SCAN+rVV10, and the hop in from there wasn't climbed. In r²SCAN+rVV10 the opening holds the atom 4.0 eV more tightly than the perfect sheet does, so getting away costs more than passing.", "energies": {"barrier_from_above_eV": {"r²SCAN+rVV10": 0.0}, "binding_energy_eV": {"r²SCAN+rVV10": 5.45, "HSE06+rVV10": 5.78, "rev-vdW-DF2": 4.93, "RPBE": 4.62}, "deepest_minimum_over_the_solid_metal_eV": {"r²SCAN+rVV10": -1.72}, "deepest_minimum_over_an_adatom_on_the_perfect_sheet_eV": {"r²SCAN+rVV10": -3.98, "HSE06+rVV10": -4.03, "rev-vdW-DF2": -3.6, "RPBE": -3.68}}, "agreement": {"binding_energy": "The 4 functionals span 1.16 eV (21% of r²SCAN+rVV10's value), and agree on the sign."}, "landing_from_above": {"height_A": -0.0, "nearest_neighbours_A": {"Te": [2.77, 2.77, 2.77, 2.77, 2.77, 2.78]}, "guest_hirshfeld_moment_muB": 0.04, "guest_bader_charge_e": 1.98, "largest_move_of_a_sheet_atom_A": 0.35, "cell_moment_muB": {"r²SCAN+rVV10": 3.0, "HSE06+rVV10": 3.0, "rev-vdW-DF2": 1.0, "RPBE": 1.0}, "highest_filled_and_lowest_empty_level_from_the_upper_vacuum_eV": {"r²SCAN+rVV10": [-5.04, -4.56], "HSE06+rVV10": [-5.32, -4.35]}}, "structures": {"about": "Cartesian positions in Å, from r²SCAN+rVV10, of the guest and of 24 of the sheet's atoms about its way.", "cell": [[15.928, 3.065, 0.0], [-10.619, 12.261, 0.0], [0.0, 0.0, 18.0]], "empty": ["Te 1.80 -1.00 1.67", "Te 1.80 -1.00 -1.67", "Mo -1.86 3.22 0.00", "Te 0.00 1.91 1.51", "Te 0.00 1.90 -1.51", "Te -1.76 5.14 1.86", "Te -1.76 5.14 -1.86", "Mo 3.71 -0.03 0.00", "Mo 1.85 3.23 0.00", "Te 3.54 2.03 1.79", "Te 3.54 2.03 -1.79", "Te -3.57 -4.09 1.83", "Te -3.57 -4.09 -1.83", "Mo -1.83 -3.14 0.00", "Te 0.00 -4.06 1.80", "Te 0.00 -4.06 -1.80", "Mo -3.72 -0.03 0.00", "Te -1.80 -1.00 1.67", "Te -1.80 -1.00 -1.67", "Te -3.55 2.03 1.79", "Te -3.55 2.03 -1.79", "Mo 1.83 -3.14 0.00", "Te 3.58 -4.09 1.83", "Te 3.57 -4.09 -1.83"], "landing_from_above": ["Al 0.00 0.00 0.00", "Te 1.86 -1.07 1.76", "Te 1.86 -1.07 -1.76", "Mo -1.83 3.22 0.00", "Te 0.00 2.14 1.76", "Te 0.00 2.14 -1.76", "Te -1.78 5.16 1.84", "Te -1.78 5.16 -1.84", "Mo 3.70 -0.02 0.00", "Mo 1.82 3.22 0.00", "Te 3.53 2.04 1.78", "Te 3.52 2.04 -1.78", "Te -3.58 -4.13 1.84", "Te -3.58 -4.13 -1.84", "Mo -1.87 -3.19 0.00", "Te 0.01 -4.07 1.78", "Te 0.01 -4.08 -1.78", "Mo -3.70 -0.04 0.00", "Te -1.85 -1.07 1.76", "Te -1.85 -1.07 -1.76", "Te -3.53 2.03 1.78", "Te -3.53 2.03 -1.78", "Mo 1.88 -3.19 0.00", "Te 3.59 -4.13 1.84", "Te 3.59 -4.13 -1.85"]}, "run_times": ["relaxation with r²SCAN+rVV10 in our DFT code (3 atoms): 9 s on 8 vCPUs (AMD EPYC).", "starting structures, relaxed by the learned potential PET-MAD-S 1.6 (62 atoms): 40 s on 4 vCPUs (AMD EPYC).", "r²SCAN+rVV10 relaxations in our DFT code, with searches for lower electronic states, 26 runs (62 to 63 atoms): 270 to 1,253 s each on 16 vCPUs (AMD EPYC).", "a search for resting places and paths, by the learned potential PET-MAD-S 1.6 (63 atoms): 124 s on 8 vCPUs (AMD EPYC).", "single points in our DFT code, with searches for lower electronic states, by r²SCAN+rVV10, rev-vdW-DF2, RPBE, 4 runs (1 to 63 atoms): 148 to 1,600 s each on 16 vCPUs (AMD EPYC, Intel Xeon 6975P-C).", "HSE06+rVV10 single point in our DFT code, started from r²SCAN+rVV10's, with searches for lower electronic states, 3 runs (1 to 63 atoms): 21 to 86 s each on one H200.", "r²SCAN+rVV10 relaxation of the solid metal in our DFT code (1 atoms): 6 s on 8 vCPUs (AMD EPYC)."]}